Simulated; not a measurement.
{"formula": "LaPt2Zn", "space_group": "R-3m", "property": "plasma frequency and Fermi velocity", "method": {"name": "r²SCAN", "program": "The DFT code and BoltzTraP2 26.3.1", "known_error": "In our tests on 28 metals, its plasma frequencies missed the measured ones by 13% in the median and were mostly too high, most of all in the magnets Fe and FeSn, at 1.7 and 2.6 times the measured."}, "notes": ["BoltzTraP2 interpolated the bands from 638 irreducible k-points. The sums over the Fermi surface are at 300 K, without spin–orbit coupling. The plasma frequency is Drude's, unscreened. All electrons are taken to have one mean free path λ, which isn't calculated. Correlations that make electrons heavier are left out."], "values": {"plasma_frequency_eV": 4.55, "rms_fermi_velocity_1e5_m_per_s": 7.48, "resistivity_times_mean_free_path_1e-16_ohm_m2": 18.8, "lowest_plasma_frequency_eV": 3.29, "highest_plasma_frequency_eV": 5.06, "resistivity_times_mean_free_path_along_best_axis_1e-16_ohm_m2": 15.7, "resistivity_times_mean_free_path_along_worst_axis_1e-16_ohm_m2": 30.9}, "structure": {"cell": {"a": 4.366, "c": 15.037}, "sites": [["La", "3a", 0, 0, 0], ["Pt", "6c", 0, 0, 0.2102], ["Zn", "3b", 0, 0, 0.5]], "relaxed_in": "r²SCAN", "starting_structure": "a calculated one from the Alexandria database"}, "ground_state": {"method": "r²SCAN", "program": "dft", "energy_above_hull_meV_per_atom": 25, "magnetic_order": "none"}, "notes_on_the_results": {"notes": ["The plasma frequency is 5.06 eV in the ab plane and 3.29 along c, with a root mean square of 4.55. On their own k-mesh, these sums have 0.29 states per eV and atom at the Fermi level.", "The resistivity times λ is 15.7 × 10⁻¹⁶ Ω m² in the ab plane and 30.9 along c, with a harmonic mean of 18.8."]}, "run_times": {"this_property": ["r²SCAN single point with band energies, 5 runs (4 atoms, 675 k-points): from 9 s (bands at 101 k-points) to 17 s (bands at 638 k-points) on 4 vCPUs (AMD EPYC), summing to 68 s.", "BoltzTraP2, band interpolation and Boltzmann transport, 3 runs (4 atoms, 3 bands): from 9 s (101 irreducible k-points) to 10 s (638 irreducible k-points) on 4 vCPUs (AMD EPYC), summing to 28 s.", "Together these used 6.4 vCPU-minutes."]}}